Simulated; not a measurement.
{"formula": "C12H9NO4S2", "space_group": "P-1", "property": "band gap", "method": {"name": "HSE06, without phonons or spin–orbit coupling, but for the values that name the coupling", "program": "dft", "known_error": "In our tests on crystals of molecules or rare-gas atoms, HSE06's gap was 2 to 4.6 eV narrower than our G₀W₀'s and 3.8 narrower than one measured band gap, though 0.3 above one edge of absorption."}, "notes": ["HSE06's band edges were sought on its k-mesh, at points where the ground state's bands lie at or near their edges, and where its own levels pointed to a narrower gap. So a place that symmetry doesn't fix is usually taken from those bands, and is only rough.", "Coordinates of k are in the reciprocal axes of the conventional cell."], "structure": {"cell": {"a": 7.899, "b": 8.155, "c": 11.198, "alpha": 104.43, "beta": 92.49, "gamma": 122.3}, "sites": [["C", "2i", -0.0038, 0.2098, 0.3587], ["C", "2i", 0.0516, 0.5308, 0.6621], ["C", "2i", 0.0752, 0.4013, 0.3437], ["C", "2i", 0.2036, 0.9099, 0.6266], ["C", "2i", 0.1711, 0.8961, 0.143], ["C", "2i", 0.2045, 0.0859, 0.2029], ["C", "2i", 0.2123, 0.8537, 0.0242], ["C", "2i", 0.253, 0.651, 0.6493], ["C", "2i", 0.275, 0.2324, 0.1404], ["C", "2i", 0.2792, -0.0022, 0.9619], ["C", "2i", 0.3279, 0.838, 0.6297], ["C", "2i", 0.3076, 0.1849, 0.0189], ["H", "2i", -0.0091, 0.3815, 0.6717], ["H", "2i", 0.1128, 0.7816, 0.19], ["H", "2i", 0.1896, 0.7071, 0.9811], ["H", "2i", 0.2595, 0.057, 0.6149], ["H", "2i", 0.3493, 0.5943, 0.6519], ["H", "2i", 0.3113, -0.0337, 0.869], ["H", "2i", 0.3574, 0.2957, 0.9689], ["H", "2i", 0.3904, 0.5529, 0.4078], ["H", "2i", 0.4835, 0.9288, 0.6171], ["O", "2i", 0.0388, 0.9186, 0.3722], ["O", "2i", 0.2305, 0.5148, 0.1133], ["O", "2i", 0.3464, 0.2763, 0.4484], ["O", "2i", 0.4318, 0.3815, 0.7746], ["N", "2i", 0.2851, 0.5276, 0.3368], ["S", "2i", 0.1543, 0.1188, 0.3585], ["S", "2i", 0.3479, 0.4907, 0.2003]], "relaxed_in": "r²SCAN+rVV10", "starting_structure": "a measured one from the Crystallography Open Database"}, "values": {"band_gap_eV": 4.56, "gap_type": "indirect", "valence_top_at": "zone-boundary point k = (0, 0.5, 0)", "conduction_bottom_at": "zone-boundary point k = (0.5, −0.5, 0)", "least_direct_gap_eV": 4.64, "least_direct_gap_at": "near k = (0.15, −0.46, 0.04)", "band_gap_with_spin_orbit_eV": 4.56}, "ground_state": {"method": "r²SCAN+rVV10", "program": "dft", "energy_above_hull_meV_per_atom": 294, "band_gap_eV": 3.81, "magnetic_order": "none"}, "notes_on_the_results": {"notes": ["Spin–orbit coupling doesn't change the gap in r²SCAN on this structure, and so is taken not to change HSE06's.", "The remaining notes are on the crystal's structure and ground state.", "Its volume ends 5% smaller than in the measured structure from which it began. The calculation leaves out thermal and zero-point expansion."]}, "run_times": {"this_property": ["HSE06 single point with band energies (56 atoms, 12 k-points, bands at 8 k-points): 49 s on 16 vCPUs (Intel Xeon).", "r²SCAN single point, 2 runs (56 atoms): 12 s (18 k-points) and 29 s (75 k-points) on 16 vCPUs (Intel Xeon).", "r²SCAN single point with band energies, 3 runs (56 atoms, 18 k-points): from 22 s (bands at 15 k-points) to 46 s (bands at 90 k-points) on 16 vCPUs (Intel Xeon), summing to 1.8 min.", "r²SCAN+SOC single point with band energies (56 atoms, 18 k-points, with a search for the band edges over many further k-points): 31 s on 16 vCPUs (Intel Xeon).", "Together these used 61 vCPU-minutes.", "Of these, the runs added for a study of the band edges with spin–orbit coupling (methods run: r²SCAN, r²SCAN+SOC) used 48 vCPU-minutes.", "A calculation may also rest on runs that weren't added for it."]}}